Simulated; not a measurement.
{"formula": "WMo3Te2Se6", "space_group": "P3m1", "property": "Seebeck coefficient against doping and temperature", "of": {"carriers": "holes"}, "method": {"name": "Boltzmann equation at a constant relaxation time, on r²SCAN's bands with spin–orbit coupling and without rVV10", "program": "The DFT code and BoltzTraP2 26.3.1", "known_error": "In our tests on 18 doped crystals with gaps under 1 eV in r²SCAN, it missed 76 measured coefficients by 24 μV/K in the median, and nine in ten by under 100. Our checks add no k-points between the lines that a note describes, so a value can occasionally be off by several times what they show, above all where many bands cross near an edge, as in a supercell."}, "notes": ["The undoped values hang on the gap, and the coefficient above all on the assumption that electrons and holes have the same relaxation time. At 300 K they hold only for a perfect crystal, since a real one's defects can outnumber so few carriers.", "Each mass is that of one parabolic band with as many holes and the same conductivity or Seebeck coefficient. Those are of the holes alone, and count the undoped crystal's own among them.", "While one sign of carrier conducts, the coefficient depends on how the relaxation time changes with energy, and not on its length. The second set of values has scattering in proportion to the density of states, which in doped crystals missed measurements by more, nearly always falling short, and sometimes had the wrong sign.", "The highest power factor is sought among the dopings of 10¹⁷ to 10²¹ per cm³ that give the coefficient the carriers' own sign, and leave the Fermi level within 0.5 eV of the gap.", "Doping only moves the Fermi level in the static crystal's bands, which is crude at 10²¹ per cm³. Phonon drag and polarons are left out, and whether the crystal can be so doped or so heated isn't calculated.", "The remaining notes are on the crystal's structure and ground state.", "Without spin–orbit coupling, a narrow gap in r²SCAN+rVV10 of a compound of Sb, Te, Hg or Tl can be too wide as well as too narrow."], "caution": "Some of these results are doubtful; see the notes after them.", "values": {"net_doping_per_cm3": [1e+18, 1e+19, 1e+20, 1e+21], "seebeck_coefficient_microvolt_per_K": {"300 K": [570, 372, 178, 32], "600 K": [260, 431, 243, 70], "900 K": [-114, 97, 275, 106]}, "seebeck_coefficient_with_scattering_by_density_of_states_microvolt_per_K": {"300 K": [546, 348, 155, 3], "600 K": [142, 398, 212, 34], "900 K": [-134, 49, 239, 69]}, "seebeck_coefficient_by_axis_microvolt_per_K": {"a": {"300 K": [570, 372, 178, 32], "600 K": [266, 431, 243, 70], "900 K": [-101, 108, 275, 106]}, "c": {"300 K": [null, null, null, 331], "600 K": [-913, -469, null, 366], "900 K": [null, null, null, null]}}, "conductivity_over_relaxation_time_1e18_per_ohm_m_s": {"300 K": [0.029, 0.29, 2.7, 15], "600 K": [0.038, 0.21, 2.0, 13], "900 K": [0.35, 0.37, 1.6, 11]}, "conductivity_over_relaxation_time_by_axis_1e18_per_ohm_m_s": {"a": {"300 K": [0.043, 0.43, 4.0, 22], "600 K": [0.056, 0.32, 3.0, 20], "900 K": [0.52, 0.54, 2.4, 17]}, "c": {"300 K": [null, null, null, 0.0022], "600 K": [0.00056, 0.00011, null, 0.012], "900 K": [null, null, null, null]}}, "undoped_seebeck_coefficient_microvolt_per_K": {"300 K": -127, "600 K": -140, "900 K": -138}, "undoped_seebeck_coefficient_with_scattering_by_density_of_states_microvolt_per_K": {"300 K": -420, "600 K": -235, "900 K": -153}, "undoped_seebeck_coefficient_by_axis_microvolt_per_K": {"a": {"300 K": -126, "600 K": -131, "900 K": -126}, "c": {"300 K": -1540, "600 K": -862, "900 K": null}}, "undoped_conductivity_over_relaxation_time_1e18_per_ohm_m_s": {"300 K": 4.9e-05, "600 K": 0.034, "900 K": 0.36}, "undoped_conductivity_over_relaxation_time_by_axis_1e18_per_ohm_m_s": {"a": {"300 K": 7.3e-05, "600 K": 0.05, "900 K": 0.53}, "c": {"300 K": 1.7e-07, "600 K": 0.0011, "900 K": null}}, "undoped_carriers_of_each_sign_per_cm3": {"300 K": 740000000000000.0, "600 K": 6.3e+17, "900 K": 8.2e+18}, "fermi_level_below_the_valence_band_top_eV": {"300 K": [-0.12, -0.06, 0.01, 0.16], "600 K": [-0.27, -0.17, -0.04, 0.14], "900 K": [-0.31, -0.27, -0.11, 0.12]}, "conductivity_mass_in_electron_masses": {"300 K": [0.97, 0.98, 1.1, 1.9], "600 K": [1.3, 1.3, 1.4, 2.2], "900 K": [1.7, 1.7, 1.8, 2.5]}, "seebeck_mass_in_electron_masses": {"300 K": [1.8, 1.8, 1.7, 1.1], "600 K": [1.5, 1.5, 1.5, 1.2], "900 K": [1.4, 1.4, 1.4, 1.3]}, "highest_power_factor_over_relaxation_time_1e10_W_per_m_K2_s": {"300 K": 8.5, "600 K": 13, "900 K": 17}, "doping_at_that_power_factor_per_cm3": {"300 K": 1e+20, "600 K": 2e+20, "900 K": 4e+20}, "seebeck_coefficient_at_that_power_factor_microvolt_per_K": {"300 K": 178, "600 K": 182, "900 K": 181}, "gap_of_these_bands_eV": 0.6}, "structure": {"cell": {"a": 3.358, "c": 26.798}, "sites": [["W", "1a", 0, 0, 0], ["Mo", "1a", 0, 0, 0.4854], ["Mo", "1b", "1/3", "2/3", 0.243], ["Mo", "1b", "1/3", "2/3", 0.7423], ["Te", "1a", 0, 0, 0.6726], ["Te", "1a", 0, 0, 0.8119], ["Se", "1a", 0, 0, 0.1818], ["Se", "1a", 0, 0, 0.3042], ["Se", "1b", "1/3", "2/3", 0.0614], ["Se", "1b", "1/3", "2/3", 0.4243], ["Se", "1b", "1/3", "2/3", 0.5467], ["Se", "1b", "1/3", "2/3", 0.9386]], "relaxed_in": "r²SCAN+rVV10", "starting_structure": "a calculated one from the Alexandria database"}, "ground_state": {"method": "r²SCAN+rVV10", "program": "dft", "energy_above_hull_meV_per_atom": 25, "magnetic_order": "none"}, "notes_on_the_results": {"notes": ["The undoped crystal's own electrons and holes change the coefficient by 10 μV/K or more up to 10¹⁸ per cm³ at 600 K and up to 10²⁰ at 900 K, and the second set's often at heavier doping and lower temperature too. Those values, of which some even have their sign reversed, hang on the gap, and on giving electrons and holes the same relaxation time. r²SCAN usually makes a gap too narrow. HSE06 gives these bands a gap of 0.83 eV.", "The bands have a gap of 0.60 eV, against a gap of 0.62 eV without spin–orbit coupling.", "The sums count the calculated bands' states within 1.2 eV of the band edges, with BoltzTraP2's limit on the Fermi function's argument (fd._FD_XMAX) set to 60. For the second set, our script finds the mean squared velocity at each energy in bins of 0.005 meV, on up to eight randomly shifted k-meshes.", "BoltzTraP2 interpolated the bands from 755 k-points that symmetry leaves distinct, and misses further points near the edges by about 1 meV. The crystal's lattice planes lie up to 26.8 Å apart, so each k-point near a band edge was put on a line of 16 across the zone, at right angles to those planes. As a check, the sums were repeated with lines of half as many, and with a Fourier series that is smoother from one line to the next, each time with other random shifts. That changes the given tables of Seebeck coefficients and conductivities by 5% or less, with a coefficient's size taken as at least 86 μV/K and at most 500. Any that it changes by over 5%, or doesn't give, is null, as is an axis's coefficient wherever its conductivity is. So is any mass or power factor that rests on one, or itself changes by over 10%, or whose best doping isn't settled.", "The values without an axis are for grains of all orientations side by side. It can conduct under 5% as well along c as it does at best, so the coefficient there is of little use, and a few carriers of the other sign can set it."]}, "run_times": {"this_property": ["r²SCAN single point, 2 runs (12 atoms): 11 s (49 k-points) and 27 s (225 k-points) on 4 vCPUs (AMD EPYC).", "r²SCAN single point with band energies (12 atoms, 144 k-points, bands at 66 k-points): 16 s on 16 vCPUs (AMD EPYC).", "r²SCAN single point with band energies (12 atoms, 144 k-points, bands at 19 k-points): 29 s on 4 vCPUs (AMD EPYC).", "r²SCAN+SOC single point with band energies, 3 runs (12 atoms, 144 k-points): from 18 s (bands at 27 k-points) to 1.8 min (bands at 72 k-points) on 16 vCPUs, summing to 2.5 min.", "r²SCAN+SOC single point with band energies, 4 runs (12 atoms, 144 k-points): from 2.4 min (bands at 165 k-points) to 4.2 min (bands at 164 k-points) on 16 vCPUs (Intel Xeon), summing to 12 min.", "BoltzTraP2, band interpolation and Boltzmann transport, 3 runs (12 atoms, 26 bands): from 34 s (383 irreducible k-points) to 2.5 min (755 irreducible k-points) on 4 vCPUs (AMD EPYC), summing to 4.8 min.", "Together these used 4.3 vCPU-hours."]}}